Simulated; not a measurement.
{"formula": "SbBr5Cl6", "space_group": "P-1", "property": "relaxed structure and formation energy", "method": {"name": "r²SCAN+rVV10", "program": "dft", "known_error": "On crystals of molecules or chains in our tests, it missed measured formation enthalpies by 0.07 eV per atom and volumes by 3% on average. Its competing phases and elements may have used any of our builds. Put on one zero, their energies agreed within 0.13 meV per atom in nine of ten, but about one magnetic run in fifty ended in another state."}, "notes": ["A learned potential took the relaxation's first steps, and DFT finished it. No distortion of lower symmetry was looked for, except any that an order of spins or orbitals brings, so the crystal may be unstable against one.", "The values with spin–orbit coupling rest on a further run, with no atom moved. All the others leave it out.", "The hull is built from a list of measured and predicted phases of these elements, in the same method. Most of those were relaxed by a learned potential and then loosely by DFT, which in a few left the potential's cell as it was.", "The cohesive energy is relative to free atoms, and not to free molecules.", "A label such as Br1 counts that element's sites, in the structure's order.", "The formation energy is relative to rhombohedral Sb, solid Br₂ and Cl₂ molecules.", "Our list of phases has no other structure of this formula, so none was compared."], "caution": "Some of these results are doubtful; see the notes after them.", "structure": {"cell": {"a": 6.871, "b": 7.668, "c": 7.245, "alpha": 89.62, "beta": 109.93, "gamma": 93.77}, "sites": [["Sb", "1a", 0, 0, 0], ["Br", "1g", 0, 0.5, 0.5], ["Br", "2i", 0.358, 0.587, 0.7445], ["Br", "2i", 0.4682, 0.666, 0.2784], ["Cl", "2i", 0.1017, 0.3017, 0.0312], ["Cl", "2i", 0.2221, 0.9596, 0.8163], ["Cl", "2i", 0.2809, 0.9535, 0.3098]], "relaxed_in": "r²SCAN+rVV10", "before_relaxation": {"source": "a calculated one from the Open Quantum Materials Database", "space_group": "P-1", "cell": {"a": 7.46, "b": 7.809, "c": 7.969, "alpha": 91.54, "beta": 113.93, "gamma": 90.64}, "sites": [["Sb", "1a", 0, 0, 0], ["Br", "1g", 0, 0.5, 0.5], ["Br", "2i", 0.346, 0.5703, 0.7377], ["Br", "2i", 0.464, 0.675, 0.2798], ["Cl", "2i", 0.0929, 0.2949, 0.0636], ["Cl", "2i", 0.2223, 0.9684, 0.8545], ["Cl", "2i", 0.2627, 0.9338, 0.3064]]}}, "values": {"formation_energy_eV_per_atom": -0.481, "energy_above_hull_meV_per_atom": 0, "cohesive_energy_eV_per_atom": 1.99, "band_gap_eV": 1.64, "gap_is_direct": false, "least_direct_gap_eV": 1.74, "density_g_per_cm3": 3.4, "volume_Å3_per_atom": 29.83, "magnetic_order": "none", "formation_energy_with_spin_orbit_eV_per_atom": -0.479, "band_gap_with_spin_orbit_eV": 1.63, "least_direct_gap_with_spin_orbit_eV": 1.71, "dimensions_of_bonding": 0, "is_polar": false, "nearest_neighbours_Å": {"Sb–Cl": 2.36, "Br–Br": 2.38}, "neighbours": {"Sb": "6 Cl (2 at 2.36, 2 at 2.38 and 2 at 2.45 Å) [SbCl₆ octahedron]", "Br1": "2 Br at 2.54 Å (180° apart)", "Br2": "2 Br at 2.38 and 2.54 Å (100° apart)", "Br3": "1 Br at 2.38 Å and 1 Cl at 2.67 Å (Br–Br–Cl 179°)", "Cl1 and Cl2": "1 Sb at 2.36 to 2.38 Å", "Cl3": "1 Sb at 2.45 Å and 1 Br at 2.67 Å (Sb–Cl–Br 110°)"}, "lowest_mixture_of_other_formulas": [{"formula": "SbCl5", "space_group": "P2_1/c", "share_of_atoms": 0.5, "formation_energy_eV_per_atom": -0.907, "structure_is_from": "the Materials Project"}, {"formula": "Br2Cl", "space_group": "P-1", "share_of_atoms": 0.25, "formation_energy_eV_per_atom": -0.093, "structure_is_from": "our own calculations"}, {"formula": "Br2", "share_of_atoms": 0.25}], "energy_above_that_mixture_meV_per_atom": -4}, "notes_on_the_results": {"notes": ["The strongest bonds, judged by their lengths, form separate SbCl₆ and Br₅ groups, and the shortest contact between those is Br–Cl at 2.67 Å.", "No moments survive from a start with parallel spins.", "The band gap is indirect, from the zone-boundary point k = (0.5, 0, 0) to a point near k = (−0.13, 0.11, 0.07). The least direct gap lies at a point near k = (−0.24, 0.13, 0.04). Here k is in the reciprocal axes of the conventional cell.", "In our tests on crystals of molecules, so narrow a gap in r²SCAN+rVV10 was typically 25 to 40% narrower than HSE06's, which may itself be too narrow."]}, "run_times": {"relaxation_and_ground_state": ["The learned potential PET-MAD, first guess at the structure, which DFT may not use (12 atoms): 9 s on 4 vCPUs (AMD EPYC).", "r²SCAN+rVV10 single point (12 atoms, 24 k-points, spin-polarised): 9 s on 16 vCPUs (Intel Xeon).", "r²SCAN+rVV10 single point (12 atoms, 3×3×3 k-mesh): 12 s on 4 vCPUs (Intel Xeon).", "r²SCAN+rVV10 relaxation, 3 runs (12 atoms): from 6 s (120 k-points, 2 steps) to 18 s (24 k-points, 12 steps) on 16 vCPUs, summing to 33 s.", "r²SCAN+rVV10 single point with band energies, 3 runs (12 atoms, 36 k-points): from 4 s (bands at 125 k-points) to 8 s (bands at 30 k-points) on 16 vCPUs, summing to 16 s.", "r²SCAN+rVV10+SOC single point with band energies (12 atoms, 3×3×3 k-mesh, bands at 15 k-points): 12 s on 16 vCPUs (Intel Xeon).", "Together these used 20 vCPU-minutes."]}}